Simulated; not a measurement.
{"formula": "Sc3ZnIn2", "space_group": "P4/mmm", "property": "electric field gradients and quadrupole couplings", "method": {"name": "r²SCAN", "program": "dft", "known_error": "In our tests on 74 crystals, none a known magnet or with a U, 83 quadrupole couplings lay typically 10% from the measured ones, but small ones can be far off, and in four salts with nearly degenerate d orbitals Fe's Mössbauer splittings were mostly 1.6 to 3 times too large."}, "notes": ["The gradients are for atoms at rest. Vzz is the tensor's principal value of largest size. A coupling is the size of eQVzz/h, for the isotope's tabulated quadrupole moment Q (Stone, IAEA, INDC(NDS)-0833, 2021). A site's number counts its element's sites in the structure's order.", "Spin–orbit coupling is left out, which can move the gradients at and beside In. In our tests it moved some heavy elements' by next to nothing, and Bi's in Bi₂Se₃ by over half.", "The gradients are those of the magnetic state, whose order, uneven filling of the orbitals or slight distortion can give a site a gradient or an asymmetry that the structure's symmetry forbids. Where it makes a site's atoms differ, the largest is given. An NQR line leaves out the hyperfine field of that order, which would split it.", "The remaining notes are on the crystal's structure and ground state.", "r²SCAN can give a metal moments that are too large, or that the real one lacks, and can choose the wrong order."], "caution": "Some of these results are doubtful; see the notes after them.", "structure": {"cell": {"a": 3.376, "c": 11.041}, "sites": [["Sc", "1a", 0, 0, 0], ["Sc", "2g", 0, 0, 0.354], ["Zn", "1d", 0.5, 0.5, 0.5], ["In", "2h", 0.5, 0.5, 0.1791]], "relaxed_in": "r²SCAN", "starting_structure": "a calculated one from the Alexandria database"}, "values": {"sites": {"Sc1": {"Vzz_1e21_V_per_m2": 0.72, "asymmetry": 0.0, "isotope": "45Sc", "quadrupole_coupling_size_MHz": 3.81, "highest_NQR_line_MHz": 0.816}, "Sc2": {"Vzz_1e21_V_per_m2": 0.82, "asymmetry": 0.0, "isotope": "45Sc", "quadrupole_coupling_size_MHz": 4.36, "highest_NQR_line_MHz": 0.935}, "Zn": {"Vzz_1e21_V_per_m2": 2.97, "asymmetry": 0.0, "isotope": "67Zn", "quadrupole_coupling_size_MHz": 8.76, "highest_NQR_line_MHz": 2.63}, "In": {"Vzz_1e21_V_per_m2": -6.44, "asymmetry": 0.0, "Vzz_axis": "along c", "isotope": "115In", "quadrupole_coupling_size_MHz": 120, "highest_NQR_line_MHz": 20.0}}}, "ground_state": {"method": "r²SCAN", "program": "dft", "energy_above_hull_meV_per_atom": 7, "magnetic_order": "antiferromagnetic"}, "notes_on_the_results": {"notes": ["By Löwdin's projections, In's p orbital along the axis of Vzz holds 1.00 electrons, and the two across it 0.82 each on average. These counts move charge from anions to cations, so they compare only between sites with like neighbours, and to about 0.03 electron. In our tests an imbalance of under 0.2 electron followed the gradient poorly.", "At Sc1, Sc2 and Zn, a coarser mesh of k-points may change the gradient by up to a quarter, or by 0.04 × 10²¹ V/m² where it is small."]}, "run_times": {"this_property": ["r²SCAN single point with electric field gradients, 2 runs (12 atoms, spin-polarised): 24 s (484 k-points) and 28 s (676 k-points) on 16 vCPUs (AMD EPYC).", "r²SCAN single point (12 atoms, 484 k-points, spin-polarised): 27 s on 16 vCPUs (AMD EPYC).", "Together these used 21 vCPU-minutes."]}}